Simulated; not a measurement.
{"material": "amorphous SiO₂/largely crystalline HfO₂ with an oxide layer of 50% Ta and 50% W, at 3.6×10¹⁴ cations/cm²", "family": "thinner and thicker dipole layers between amorphous silica and largely crystalline hafnia", "design": {"dopant": "W", "codopant": "Ta", "share": 50, "cations": 4}, "added_cations_1e14_per_cm2": {"Ta": 1.81, "W": 1.81}, "method": "Learned potentials made this structure. NEP89 quenched the two films, and PET-MAD relaxed them, and then, with every mass set to 25 u, melted the middle of the stack at 5000 K, held it at 3200 K for 4.5 ps, cooled it to 1400 K in 9 ps and then to 100 K, and relaxed it. r²SCAN at 500 eV (PAW, Γ point, dipole correction) then relaxed it for up to 12 steps, towards 0.12 eV/Å. Atoms tagged 0 stayed where the potentials put them, and those tagged 2 moved as one body. The undoped stacks' and crystalline oxides' values were calculated beforehand in the DFT code, with the same PAW files. A threshold shift is the vacuum step of a blank, which is the same stack with a layer of HfO₂, less this stack's. The blank's layer has as many cations as this one. What HSE06 adds to the blank is taken from a blank with eight. No cell was tested for whether bonds still join the silica to the hafnia.", "check_against_measurements": "At this dose the method failed its check. With La, Al and Y, mean shifts from the blank were 0.165 V off, where predicting no shift gives 0.166, though the three came out in the measured order. From the stack with no layer, which wasn't the check's zero, they were 0.05 V off. The measured values were interpolated or scaled from other doses, and the other elements and quantities are unchecked at this one. Measured with Ta alone, in other stacks: about +0.1 V from a cap of unknown dose (Sato et al., VLSI Symposium 2008). No measured shift was compared for W.", "limits": "There is no silicon channel, gate metal or fixed charge, and the layer was put at the interface by hand. The potentials have no explicit long-range electrostatics. PET-MAD's energies favour large dipoles more than r²SCAN's do, so it probably exaggerates differences between layers. The slab's free faces can set its gap. The melt's height is fixed by an assumed volume for each oxide, which the added thickness mostly repeats.", "note": "This is one small glass. Its step scatters from glass to glass by 0.6 to 1.2 V, depending on the layer, so only the mean of many is a prediction. A state's shares are as the DFT code divides it among the atoms, and another division would give other shares.", "zero_of_the_shifts": "The blank only adds HfO₂ to HfO₂, which should shift nothing, yet its vacuum step lies 0.21 ± 0.05 V from that of the stack with no layer, for an unknown cause. So the zero of these shifts is unsure by about that much, and those from the blank were mostly more negative than the measured ones. This layer's mean shift is negative from the blank and positive from the stack with no layer, so the calculation doesn't show which way it moves a threshold.", "threshold_shift_of_all_cells_V": {"mean": -0.165, "standard_error": 0.078, "cells": 126, "mean_from_the_stack_with_no_layer": 0.047}, "r2SCAN": {"vacuum_step_hafnia_less_silica_eV": -1.58, "slab_gap_eV": 2.916, "highest_filled_state_shares": {"Si": 0.0, "O": 0.95, "Hf": 0.05, "Ta": 0.0, "W": 0.0}, "lowest_empty_state_shares": {"Si": 0.01, "O": 0.4, "Hf": 0.02, "Ta": 0.01, "W": 0.56}, "threshold_shift_V": -0.827, "largest_force_left_eV_per_angstrom": 0.594, "dopants": {"Ta": {"effective_coordination_number": 5.74, "oxygen_bond_angstrom": 2.012, "share_of_its_oxygens_on_Si": 0.33, "share_of_its_oxygens_on_Hf": 0.67}, "W": {"effective_coordination_number": 4.36, "oxygen_bond_angstrom": 1.827, "share_of_its_oxygens_on_Si": 0.22, "share_of_its_oxygens_on_Hf": 0.44}}, "Si_O_Si_bridges": 40, "oxygens_on_one_Si": 17, "O_O_bonds": 0}, "structure_from_the_learned_potentials": {"cell_angstrom": [10.5, 10.5, 28.0], "elements": "Si O O O O O Si O O O O O Si Si O Si O O O Si O O O Si O Si Si Si O O Si Si O Si Si Si O O O Si Si O Si O O Si O O O O O Si O Si O O O O Si O Si O Si O O O O O O O O O O O O O O O Hf Hf O O O O O Hf Hf Hf Hf O O O O O O O Hf O Hf Hf O Hf O Hf Hf O O O O O Hf O O O O O O Hf O O O Hf O O Hf Hf O Hf O O Hf O Hf Hf O Hf O O O O O O Hf Hf Ta O O O O O O O O O O W O W Ta", "tags": "110111110011111110000100100001110110001000001000001010101010001011100111111222121221212111212211212222212221112112122112121111122212212211122211111111111111111", "positions_angstrom": [[10.206, 2.801, 11.421], [9.025, 10.171, 17.379], [5.498, 1.942, 7.658], [4.766, 9.212, 11.517], [8.772, 2.528, 12.207], [3.068, 8.253, 9.941], [2.456, 6.86, 9.296], [3.06, 3.19, 14.462], [8.62, 5.064, 6.559], [3.021, 6.167, 7.865], [3.703, 2.107, 12.229], [7.471, 4.556, 11.275], [5.766, 8.155, 10.765], [7.241, 3.161, 12.104], [5.181, 6.654, 10.834], [8.782, 3.65, 15.825], [9.134, 6.61, 11.389], [2.45, 4.68, 5.656], [6.457, 4.384, 7.888], [3.416, 8.642, 6.12], [3.221, 0.674, 7.298], [8.345, 5.763, 9.082], [1.993, 8.897, 6.916], [6.089, 3.212, 6.836], [3.757, 5.363, 19.105], [8.752, 9.887, 7.181], [2.376, 6.126, 6.35], [6.188, 8.374, 7.671], [5.011, 3.895, 5.833], [4.004, 1.687, 9.78], [4.06, 5.581, 11.365], [4.657, 2.526, 11.019], [9.232, 0.253, 5.881], [8.741, 5.255, 10.563], [9.876, 10.308, 18.932], [0.744, 7.982, 7.442], [3.233, 3.182, 7.651], [9.786, 8.64, 7.353], [0.953, 7.387, 8.947], [7.53, 5.58, 7.675], [8.826, 3.444, 6.46], [0.48, 1.343, 7.499], [0.002, 1.269, 5.939], [3.533, 9.895, 5.089], [2.679, 5.801, 10.49], [3.462, 3.5, 6.052], [7.404, 2.807, 5.989], [4.726, 8.61, 7.053], [8.807, 0.345, 8.5], [3.287, 2.171, 5.145], [3.885, 5.732, 12.956], [3.953, 1.818, 8.2], [1.067, 2.708, 12.379], [2.821, 0.724, 5.692], [4.558, 4.126, 10.872], [9.991, 2.781, 5.532], [6.235, 2.184, 11.232], [9.069, 2.975, 8.002], [3.15, 8.906, 11.446], [6.768, 6.92, 7.253], [9.789, 1.638, 8.559], [0.836, 6.633, 6.512], [2.449, 2.284, 13.198], [7.237, 9.408, 7.007], [2.169, 10.147, 11.813], [10.31, 1.836, 10.094], [10.044, 4.302, 10.77], [3.229, 7.18, 5.439], [1.272, 0.677, 5.178], [7.169, 4.131, 15.953], [6.411, 3.487, 13.456], [6.095, 8.582, 9.254], [1.499, 2.867, 17.364], [8.734, 5.644, 19.307], [7.819, 9.577, 13.517], [9.934, 5.312, 22.861], [1.877, 5.318, 22.901], [7.445, 3.569, 21.093], [9.823, 0.292, 15.569], [0.729, 0.062, 22.481], [10.485, 0.419, 13.682], [9.971, 3.561, 20.904], [1.878, 8.811, 22.901], [5.948, 9.091, 18.773], [4.679, 5.324, 22.842], [10.335, 6.926, 18.835], [3.309, 8.816, 21.366], [0.156, 3.374, 18.69], [4.528, 7.149, 18.535], [6.353, 6.927, 17.568], [4.68, 1.823, 22.844], [0.78, 5.246, 18.947], [9.971, 7.063, 20.905], [4.72, 7.068, 20.884], [3.418, 1.832, 19.309], [5.095, 8.263, 14.172], [8.562, 5.319, 21.389], [2.34, 0.934, 14.142], [8.562, 1.819, 21.388], [0.729, 7.064, 22.483], [7.447, 7.071, 21.093], [5.97, 0.072, 22.476], [4.679, 8.821, 22.84], [2.196, 9.072, 17.201], [0.731, 3.563, 22.483], [2.191, 0.064, 21.083], [4.719, 3.567, 20.888], [4.604, 5.695, 15.323], [5.421, 0.676, 14.235], [6.286, 4.501, 18.811], [5.972, 3.57, 22.476], [0.727, 9.415, 18.723], [5.924, 1.75, 18.65], [7.119, 5.321, 22.906], [1.695, 6.34, 14.75], [2.194, 3.567, 21.086], [9.934, 8.82, 22.86], [7.536, 8.648, 17.71], [3.593, 0.215, 17.07], [1.881, 1.813, 22.9], [9.052, 2.14, 15.387], [5.972, 7.071, 22.473], [6.774, 9.578, 16.08], [4.37, 3.024, 16.67], [7.572, 5.304, 17.721], [4.677, 3.405, 18.728], [1.098, 0.363, 16.4], [3.31, 1.816, 21.369], [7.122, 1.823, 22.911], [7.443, 0.073, 21.094], [5.131, 3.896, 14.962], [7.119, 8.822, 22.906], [3.31, 5.318, 21.368], [4.741, 0.26, 18.792], [2.191, 7.066, 21.081], [8.561, 8.822, 21.387], [10.424, 8.793, 14.992], [8.931, 7.055, 17.169], [3.348, 8.785, 19.075], [4.718, 0.069, 20.887], [9.939, 1.813, 22.857], [9.97, 0.06, 20.902], [2.658, 1.818, 16.175], [10.374, 6.799, 15.513], [1.368, 9.672, 13.573], [2.493, 8.913, 15.021], [7.185, 8.246, 11.529], [9.657, 4.878, 15.247], [3.636, 7.581, 16.767], [8.83, 8.921, 19.332], [2.665, 7.989, 12.736], [9.117, 3.778, 17.467], [8.716, 7.067, 14.028], [0.96, 7.36, 17.157], [10.313, 8.777, 12.338], [8.749, 7.992, 12.538], [9.809, 1.468, 19.021], [6.201, 9.65, 14.383], [3.404, 7.02, 14.524]]}, "structure_after_r2SCAN": {"cell_angstrom": [10.5, 10.5, 28.0], "elements": "Si O O O O O Si O O O O O Si Si O Si O O O Si O O O Si O Si Si Si O O Si Si O Si Si Si O O O Si Si O Si O O Si O O O O O Si O Si O O O O Si O Si O Si O O O O O O O O O O O O O O O Hf Hf O O O O O Hf Hf Hf Hf O O O O O O O Hf O Hf Hf O Hf O Hf Hf O O O O O Hf O O O O O O Hf O O O Hf O O Hf Hf O Hf O O Hf O Hf Hf O Hf O O O O O O Hf Hf Ta O O O O O O O O O O W O W Ta", "tags": "110111110011111110000100100001110110001000001000001010101010001011100111111222121221212111212211212222212221112112122112121111122212212211122211111111111111111", "positions_angstrom": [[10.117, 2.843, 11.32], [8.768, 10.072, 16.919], [5.498, 1.942, 7.658], [4.825, 9.2, 11.492], [8.698, 2.561, 12.105], [3.194, 8.205, 9.836], [2.472, 6.839, 9.279], [2.674, 3.248, 14.281], [8.62, 5.064, 6.559], [3.021, 6.167, 7.865], [3.704, 2.271, 12.187], [7.428, 4.583, 11.148], [5.833, 8.118, 10.774], [7.176, 3.18, 11.942], [5.214, 6.637, 10.914], [8.432, 3.562, 15.488], [9.128, 6.65, 11.393], [2.45, 4.68, 5.656], [6.457, 4.384, 7.888], [3.416, 8.642, 6.12], [3.221, 0.674, 7.298], [8.354, 5.843, 9.053], [1.993, 8.897, 6.916], [6.089, 3.212, 6.836], [3.268, 5.292, 18.725], [8.752, 9.887, 7.181], [2.376, 6.126, 6.35], [6.188, 8.374, 7.671], [5.011, 3.895, 5.833], [3.954, 1.638, 9.772], [4.098, 5.502, 11.3], [4.664, 2.529, 10.926], [9.232, 0.253, 5.881], [8.724, 5.33, 10.534], [9.535, 10.261, 18.511], [0.744, 7.982, 7.442], [3.233, 3.182, 7.651], [9.786, 8.64, 7.353], [0.978, 7.4, 8.952], [7.53, 5.58, 7.675], [8.826, 3.444, 6.46], [0.48, 1.343, 7.499], [0.002, 1.269, 5.939], [3.533, 9.895, 5.089], [2.708, 5.784, 10.476], [3.462, 3.5, 6.052], [7.404, 2.807, 5.989], [4.726, 8.61, 7.053], [8.807, 0.345, 8.5], [3.287, 2.171, 5.145], [3.927, 5.406, 12.909], [3.953, 1.818, 8.2], [0.985, 2.752, 12.199], [2.821, 0.724, 5.692], [4.613, 4.113, 10.674], [9.991, 2.781, 5.532], [6.236, 2.14, 11.064], [9.069, 2.975, 8.002], [3.223, 8.829, 11.343], [6.768, 6.92, 7.253], [9.789, 1.638, 8.559], [0.836, 6.633, 6.512], [2.317, 2.309, 12.993], [7.237, 9.408, 7.007], [2.226, 10.073, 11.615], [10.289, 1.824, 10.073], [9.994, 4.339, 10.684], [3.229, 7.18, 5.439], [1.272, 0.677, 5.178], [6.863, 4.134, 15.593], [6.268, 3.47, 13.227], [6.164, 8.53, 9.267], [1.072, 2.726, 17.012], [8.351, 5.562, 18.887], [7.844, 9.652, 13.58], [9.559, 5.234, 22.427], [1.502, 5.24, 22.466], [7.07, 3.492, 20.658], [9.428, 0.219, 15.068], [0.354, -0.015, 22.047], [10.352, 0.45, 13.32], [9.596, 3.484, 20.47], [1.503, 8.734, 22.467], [5.719, 9.096, 18.459], [4.304, 5.246, 22.408], [9.953, 6.83, 18.424], [2.934, 8.739, 20.932], [-0.251, 3.295, 18.32], [4.234, 6.968, 18.187], [6.025, 6.988, 17.108], [4.305, 1.746, 22.41], [0.399, 5.17, 18.47], [9.596, 6.986, 20.47], [4.345, 6.991, 20.45], [3.092, 1.771, 18.861], [4.968, 8.172, 14.06], [8.187, 5.242, 20.954], [2.208, 0.922, 13.86], [8.187, 1.742, 20.954], [0.354, 6.987, 22.049], [7.072, 6.994, 20.659], [5.595, -0.006, 22.042], [4.304, 8.744, 22.406], [1.86, 9.063, 16.888], [0.356, 3.486, 22.049], [1.816, -0.014, 20.649], [4.344, 3.489, 20.454], [4.334, 5.667, 15.295], [5.139, 0.561, 13.798], [5.742, 4.776, 18.389], [5.597, 3.493, 22.042], [0.449, 9.483, 18.362], [5.626, 1.769, 18.297], [6.744, 5.244, 22.471], [1.491, 6.241, 14.462], [1.819, 3.489, 20.652], [9.559, 8.742, 22.426], [7.204, 8.634, 17.3], [3.285, 0.142, 16.717], [1.506, 1.736, 22.466], [8.657, 2.04, 15.054], [5.597, 6.994, 22.039], [6.34, 9.775, 15.837], [4.071, 2.956, 16.28], [7.184, 5.315, 17.279], [4.35, 3.361, 18.302], [0.748, 0.207, 15.912], [2.936, 1.739, 20.935], [6.747, 1.745, 22.476], [7.068, -0.004, 20.66], [4.708, 3.964, 14.509], [6.744, 8.745, 22.472], [2.935, 5.241, 20.934], [4.49, 0.218, 18.388], [1.816, 6.989, 20.647], [8.186, 8.745, 20.953], [10.103, 8.583, 14.286], [8.594, 6.946, 16.75], [3.07, 8.669, 18.696], [4.343, -0.008, 20.453], [9.564, 1.736, 22.423], [9.595, -0.018, 20.467], [2.336, 1.757, 15.88], [10.115, 6.601, 15.15], [1.21, 9.682, 13.238], [2.189, 8.849, 14.72], [7.193, 8.291, 11.632], [9.446, 4.688, 14.913], [3.275, 7.534, 16.43], [8.525, 8.853, 18.894], [2.738, 7.83, 12.537], [8.713, 3.701, 17.123], [8.398, 6.874, 13.86], [0.57, 7.4, 16.767], [10.333, 8.822, 11.904], [8.812, 8.06, 12.571], [9.335, 1.406, 18.632], [6.009, 9.618, 14.086], [3.186, 6.994, 14.419]]}, "run_times": ["melt and quench of 2 cells with the learned potential PET-MAD, 64 runs (159 atoms): 2,509 to 5,052 s each on 4 vCPUs (AMD EPYC, Intel Xeon).", "r²SCAN relaxation, 128 runs (159 atoms): 104 to 680 s each on 16 vCPUs (AMD EPYC, Intel Xeon).", "HSE06 single point, 4 runs (159 atoms): 399 to 726 s each on 16 vCPUs (AMD EPYC)."]}